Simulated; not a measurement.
{"material": "amorphous C₄₇Si₄₆H₇ at 2.672 g/cm³", "nominal_atomic_percent": {"C": 47.0, "H": 7.0, "Si": 46.0}, "how_its_cells_were_made": "Learned potentials (NEPs) cooled 6 melts of about 105 atoms (starting temperature 3700 to 4000 K) at 33 to 140 K/ps, at the stated density. Of several coolings of each, the amorphous one of lowest energy was annealed by the learned potential PET-MAD. The amorphous ones were 1 from NEP89 and 5 from the NEP fitted to PBEsol. VASP, in r²SCAN+rVV10 without spin, then relaxed each glass's atoms at 0 K. Springs hindered gas molecules from forming while it was hot. The density is an input. So fast a quench leaves far more dangling bonds than a real film has, and the composition may really crystallise or unmix.", "cells": 6, "density": {"method": "It's an input.", "g_per_cm3": 2.67}, "pressure": {"method": "The static pressure at that density, in r²SCAN+rVV10 by our DFT code.", "known_error": "It was within 1.5 GPa of VASP's in 19 films. It depends on the quench, and isn't a prediction of a deposited film's stress.", "gpa": -7.1}, "thermal_conductivity": {"method": "Calculated by the harmonic theory of Allen and Feldman, in r²SCAN+rVV10 without spin, by our plane-wave PAW DFT code. That relaxed each cell's atoms again at its volume, to 0.003 eV/Å, and found its force constants by perturbation theory, at 500 eV and the k-point (¼, ¼, ¼). They were interpolated to 4×4×4 wavevectors, with the long-ranged forces of the Born charges. Those forces are left out in cell 1, where the filled and empty levels at that k-point, which may be a defect's, lie within 0.5 eV, and the levels there are smeared by 0.05 eV. A mode's diffusivity sums its couplings to the others by the heat flux, and we gave that sum's delta function a Gaussian's standard deviation of 1.7 to 1.8 meV, which is four spacings of the lower half of the modes. The modes have Bose–Einstein statistics, and the structure is frozen at every temperature. Anharmonicity, the long free paths of sound waves, any electrons' heat and a film's interfaces are left out.", "known_error": "It failed its check, and can read far too low. For 17 films of silicon nitride, silicon and carbon at room temperature, it gave a median 0.7 of the measured value, and 0.4 to 1.0 for eight in ten. It told them apart no better than one constant does. Hydrogenated silicon came out at a third of the measured value, and a bulk diamond-like carbon at under a tenth. Three carbon films read 0.8 to 1.5 at room temperature, and 0.4 to 0.9 at 100 K.", "numerical_tests": "In tests on ten networks' cells, more k-points moved the value at 300 K by 1% or less, and the Born charges' forces by up to 3%. Twice the atoms raised silicon's by 11%. VASP's force constants, with our own sum, agreed within about 1% in one cell.", "cautions": ["Some of these results are doubtful; see the notes after them."], "at_300_k_w_per_m_k": 1.29, "its_standard_error_over_the_cells": 0.06, "by_cell_at_300_k_w_per_m_k": {"1": 1.03, "2": 1.27, "3": 1.41, "4": 1.36, "5": 1.36, "6": 1.33}, "thermal_diffusivity_at_300_k_mm2_per_s": 0.631, "by_temperature_w_per_m_k": {"100 K": 0.51, "150 K": 0.816, "200 K": 1.03, "250 K": 1.19, "300 K": 1.29, "400 K": 1.42, "500 K": 1.5, "600 K": 1.54}, "notes_on_the_results": {"cautions": ["In cells 3, 4, 5 and 6, halving or doubling the Gaussian changes the value at 300 K by 12 to 13%.", "In every cell, halving or doubling the Gaussian changes the value at 100 K by 17 to 27%."]}}, "minimum_thermal_conductivity": {"method": "Cahill and Pohl's formula, for comparison, with the speeds of sound from Voigt's averages of VASP's r²SCAN+rVV10 elastic constants. For those a learned potential proposed how the ions follow a strain.", "known_error": "For 17 films, the value at 300 K was a median 0.75 of the measured one, and 0.55 to 1.5 for eight in ten. It told them apart no better than one constant does.", "longitudinal_and_transverse_speeds_km_per_s": [10.1, 6.39], "at_300_k_w_per_m_k": 1.6, "at_high_temperature_w_per_m_k": 2.5}, "thermodynamics": {"method": "Our harmonic sums over the same r²SCAN+rVV10 modes of our DFT code, at constant volume.", "known_error": "They weren't checked against measurements. They leave out anharmonicity, expansion, the glass transition and the configurational entropy.", "heat_capacity_j_per_g_k": {"100 K": 0.165, "150 K": 0.337, "200 K": 0.503, "250 K": 0.647, "300 K": 0.765, "400 K": 0.936, "500 K": 1.04, "600 K": 1.11}, "vibrational_entropy_at_300_k_j_per_k_and_mole_of_atoms": 10.1, "zero_point_energy_mev_per_atom": 111.0}, "vibrations": {"method": "Our sums over the same harmonic r²SCAN+rVV10 modes and Allen–Feldman diffusivities of our DFT code, with the cells pooled. A participation ratio is 1 where all atoms share a mode's energy equally.", "known_error": "They weren't checked against measurements. In four cells of various glasses, VASP's wavenumbers agreed within about 5 cm⁻¹ (root mean square). So small a cell describes the lowest band poorly, and overstates a localised mode's participation ratio.", "columns": ["per cent of the modes", "their mean diffusivity in mm²/s", "per cent of the conductivity at 300 K", "their mean participation ratio at Γ", "per cent of the infrared intensity at Γ, by the Born charges of cells 2, 3, 4, 5 and 6"], "by_wavenumber_per_cm": {"0 to 200": [5.6, 1.927, 28.6, 0.32, 0.6], "200 to 400": [28.0, 0.763, 49.8, 0.4, 3.0], "400 to 600": [21.7, 0.398, 15.8, 0.36, 12.0], "600 to 800": [24.1, 0.154, 4.3, 0.22, 58.8], "800 to 1000": [15.2, 0.121, 1.4, 0.13, 20.2], "1000 to 1200": [2.5, 0.015, 0.0, 0.03, 3.3], "1200 to 1400": [0.4, 0.003, 0.0, 0.02, 0.4], "1400 to 1600": [0.4, 0.008, 0.0, 0.02, 0.1], "1800 to 2000": [0.1, 0.002, 0.0, 0.01, 0.4], "2000 to 2200": [0.7, 0.0, 0.0, 0.01, 0.8], "2200 to 2400": [0.2, 0.0, 0.0, 0.01, 0.1], "2800 to 3000": [0.9, 0.0, 0.0, 0.01, 0.3], "3000 to 3200": [0.3, 0.0, 0.0, 0.01, 0.0]}}, "dielectric_response": {"method": "Perturbation theory in r²SCAN+rVV10 by our DFT code, on a shifted 2×2×2 mesh, with the ions' part from the harmonic modes at Γ. One soft mode can dominate that part in a cell, so these are medians over cells 2, 3, 4, 5 and 6.", "known_error": "These weren't checked against measurements, and defect levels in a quenched cell's gap can inflate them. In 16 cells the electronic constant was a median 7% above that of a method in VASP, and the static one 11%.", "electronic_dielectric_constant": 7.49, "static_dielectric_constant": 11.9, "mean_born_charges_e": {"C": -2.53, "H": -0.32, "Si": 2.63}}, "run_times": ["r²SCAN+rVV10 relaxation, perturbation theory and Allen–Feldman sums in our DFT code (107 atoms): 518 s on 16 vCPUs (AMD EPYC).", "r²SCAN+rVV10 relaxation, perturbation theory with a field and Allen–Feldman sums in our DFT code, 5 runs (103 to 107 atoms): 524 to 712 s each on 16 vCPUs (AMD EPYC)."]}